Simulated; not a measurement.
{"molecule": "ZnEt(OEt)", "what": "The cross section and rate for the ionisation of ethoxo(ethyl)zinc by electrons, with its polarisability, in the gas", "formula": "C4H10OZn", "ligands": {"Et": "ethyl", "OEt": "ethoxo"}, "about": "Each species is calculated as one molecule in vacuum, in its lowest form found. Molecules are chosen to fill series, and some have never been made.", "series": ["The ions of Zn(OEt)X, in the gas", "The ions of ZnEtX, in the gas", "The ions of ZnEt₂₋ₙ(OEt)ₙ, in the gas"], "method": {"structure": "The lowest form found of the neutral, a singlet, from starts that the learned potential OrbMol-v2 proposed. It was relaxed in ωB97X-D3(BJ), in PySCF.", "cross_section": "The binary-encounter-Bethe (BEB) model of Kim and Rudd (Phys. Rev. A 50, 3954), a formula with no fitted constant, on the binding and kinetic energies of Hartree–Fock orbitals from PySCF 2.15.1. Those are in def2-TZVP. The level with the largest share (98%) of the orbital that ωB97X-D3(BJ)'s ion lacks is moved to ωB97M-V's vertical ionisation energy, as is any that lies above that, and the others keep Hartree–Fock's energies, which are often too deep. The rates depend strongly on those levels, so they're rougher than the peak. It's the total over all the ions that a collision gives, but leaves out excitation followed by autoionisation. Orbitals of like energies are listed together. Atoms beyond Ne have that basis uncontracted, and SBKJC core potentials, after Huo and Kim (Chem. Phys. Lett. 319, 576). Ionisation from those cores is left out.", "on_G₀W₀'s_levels": "The same sum, on ωB97X-D3(BJ)'s orbitals in that basis, with their binding energies from PySCF's G₀W₀ (density-fitted, by analytic continuation), and with no level moved. Each estimates a band of the photoelectron spectrum, without spin–orbit coupling, though beyond about 20 eV a real band often breaks up into satellites. Levels that DFT puts deeper than 40 eV only keep DFT's energies, and are marked so. A level's make-up is Löwdin's, in the free atoms' orbitals.", "dipole_and_polarisability": "ωB97M-V without its VV10 term, in PySCF, with all electrons in x2c-TZVPPall and diffuse functions. The polarisability is the electronic part alone, from the dipole in small static fields."}, "checks_against_measurements": ["On 13 measured peak cross sections of main-group molecules (etchants, CO2 and halides of Si, Ga, Ge and Sn), BEB on Hartree–Fock's levels is off by a mean of 1.54 Å² (20.6%), and it misses the limits that were set beforehand (20% in values, 50% in their differences, and 85% of those with the right sign). Its mean signed error is -9.8%, and its largest is 3.71 Å². Its differences between related molecules are 38% off, and 10 of the 11 that are clearly not zero have the right sign. On those 13, BEB on G₀W₀'s levels is off by 22.7%, and misses the limits too. On 7 more (alcohols, oxides of nitrogen and C2H2), which are too few to judge, the two are off by 12.5% and 20.6%, or 16.1% and 19.5% with a rough value for SiMe4.", "The rates, and the cross sections away from the peak, aren't checked.", "On 240 measured photoelectron bands up to 20 eV, of 50 small closed-shell molecules with no metal (matched in order), G₀W₀ is off by a mean of 0.24 eV (1.6%) and at most 1.0 eV, which passes the limit of 3% that was set beforehand. On 58 measured first bands of closed shells, many with heavy atoms, G₀W₀ is off by a mean of 0.15 eV (1.3%) and at most 0.5 eV, which passes the limit of 3% that was set beforehand. Radicals' aren't checked.", "On 16 measured polarisabilities (of hydrides, halides, three metallocenes and OsO4), ωB97M-V is off by a mean of 0.31 Å³ (3.6%), which passes the limit of 6% that was set beforehand, as do its trends. It had no case like this one, so this counts as unchecked."], "vertical_ionisation_energy_eV": {"ωB97M-V": 9.2, "PBE0-D3(BJ)": 9.01, "r²SCAN-D4": 8.82, "B2GP-PLYP-D3(BJ)": 9.31, "CCSD(T)": 9.37}, "Hartree–Fock_orbitals_[binding_eV,kinetic_eV,electrons]": [[10.3, 34.9, 2], [10.8, 54.7, 2, "moved to the ionisation energy"], [11.4, 54.9, 2], [13.1, 28.9, 2], [13.7, 35.1, 2], [14.0, 34.7, 4], [15.2, 58.7, 2], [15.4, 28.4, 2], [16.1, 26.9, 2], [16.3, 39.0, 2], [17.0, 29.1, 2], [20.6, 213.1, 2], [21.5, 282.6, 4], [21.5, 301.5, 4], [22.3, 60.1, 2], [22.8, 90.3, 2], [27.2, 38.4, 4], [34.8, 69.4, 2], [106.0, 151.2, 6], [158.3, 79.2, 2], [305.5, 436.0, 8], [557.8, 794.5, 2]], "BEB_cross_section_Å²": {"10 eV": 0.0888, "12 eV": 0.569, "15 eV": 1.76, "20 eV": 4.86, "30 eV": 9.64, "50 eV": 13.9, "70 eV": 15.1, "100 eV": 15.0, "200 eV": 12.4, "500 eV": 7.69, "1000 eV": 4.8}, "its_peak": {"eV": 82, "Å²": 15.2}, "BEB_rate_coefficient_for_Maxwellian_electrons_m³_per_s": {"kT = 2 eV": {"value": 3.2e-16, "with_the_methods'_highest_and_lowest_ionisation_energies": [3e-16, 3.6e-16]}, "kT = 3 eV": {"value": 2.6e-15, "with_the_methods'_highest_and_lowest_ionisation_energies": [2.5e-15, 2.8e-15]}, "kT = 5 eV": {"value": 1.8e-14, "with_the_methods'_highest_and_lowest_ionisation_energies": [1.7e-14, 1.8e-14]}, "kT = 10 eV": {"value": 9.7e-14, "with_the_methods'_highest_and_lowest_ionisation_energies": [9.6e-14, 9.8e-14]}}, "on_G₀W₀'s_levels": {"G₀W₀_levels_[binding_eV,kinetic_eV,electrons,make-up]": [[9.6, 61.1, 2, "72% O 2p"], [9.7, 49.1, 2, "43% O 2p, 40% C 2p"], [10.5, 48.4, 2, "38% C 2p, 27% O 2p"], [12.5, 31.8, 2, "51% C 2p, 47% H 1s"], [12.9, 43.5, 2, "64% C 2p, 24% H 1s"], [13.2, 34.2, 4, "52% C 2p, 32% H 1s"], [13.9, 92.0, 2, "36% C 2p, 31% O 2p"], [14.5, 36.7, 2, "64% C 2p, 26% H 1s"], [15.1, 43.8, 2, "60% C 2p, 30% H 1s"], [15.1, 49.2, 2, "53% C 2p, 21% H 1s"], [15.8, 36.5, 2, "60% C 2p, 26% H 1s"], [16.9, 276.8, 6, "91% Zn 3d"], [17.0, 303.7, 2, "100% Zn 3d"], [17.1, 226.3, 2, "73% Zn 3d"], [20.0, 40.9, 2, "33% C 2s, 32% H 1s"], [20.3, 49.2, 2, "35% C 2s, 31% H 1s"], [23.8, 41.6, 2, "50% C 2s, 27% H 1s"], [23.9, 36.2, 2, "61% C 2s, 30% H 1s"], [29.5, 69.1, 2, "64% O 2s"], [90.4, 150.5, 6, "100% Zn 3p", "DFT's"], [137.6, 78.8, 2, "99% Zn 3s", "DFT's"], [279.6, 435.6, 8, "99% C 1s", "DFT's"], [521.7, 793.9, 2, "100% O 1s", "DFT's"]], "BEB_cross_section_Å²": {"10 eV": 0.0709, "12 eV": 0.626, "15 eV": 2.09, "20 eV": 5.52, "30 eV": 10.7, "50 eV": 15.3, "70 eV": 16.5, "100 eV": 16.4, "200 eV": 13.7, "500 eV": 8.54, "1000 eV": 5.35}, "its_peak": {"eV": 82, "Å²": 16.6}, "BEB_rate_coefficient_for_Maxwellian_electrons_m³_per_s": {"kT = 2 eV": 3.6e-16, "kT = 3 eV": 3e-15, "kT = 5 eV": 2e-14, "kT = 10 eV": 1.1e-13}, "agreement": "Its first level, at 9.56 eV, is 4% above ωB97M-V's vertical ionisation energy. Its peak is 9% above that on Hartree–Fock's levels, and its rate at kT = 3 eV is 14% above theirs."}, "in_ωB97M-V": {"dipole_moment_D": 1.56, "mean_polarisability_Å³": 11.9}, "atoms_in_ωB97X-D3(BJ)_Å": "Zn 0.000 0.000 0.000; C 1.525 1.698 -1.820; C 0.131 1.094 -1.592; H 1.836 2.345 -0.983; H 2.298 0.920 -1.929; H 1.559 2.316 -2.734; H -0.164 0.480 -2.460; H -0.624 1.896 -1.524; C 2.115 -0.570 2.106; C 0.777 -1.230 2.429; O -0.201 -1.033 1.439; H 2.860 -0.747 2.898; H 2.528 -0.968 1.162; H 1.996 0.524 2.002; H 0.407 -0.840 3.397; H 0.936 -2.317 2.570", "run_times": ["ωB97X-D3(BJ) relaxations of a neutral species, with its vibrations, and its single points in four functionals and with spin–orbit coupling, and its ions at that structure, its Hartree–Fock orbitals and its dipole in small fields, in PySCF (16 atoms): 723 s on 8 vCPUs (AMD EPYC).", "ωB97X-D3(BJ) single points of a neutral and its cation, with the neutral's Hartree–Fock orbitals and G0W0 levels, in PySCF (16 atoms): 168 s on 4 vCPUs (AMD EPYC)."]}